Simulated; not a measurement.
{"formula": "YBiO3", "space_group": "Pnma", "property": "orbital make-up of the electronic states", "method": {"name": "r²SCAN, with Löwdin's projections of the states", "program": "our DFT code", "known_error": "In our tests on 61 crystals, our DFT code and VASP agreed within 0.05 eV on a centre and 1 point on a share nine times in ten, but another choice of orbitals often changes a share by 10 to 60% of itself, and typically moves a centre by 0.1 eV, or by 0.3 for an early metal's d and 0.7 for a metal's p."}, "notes": ["Our DFT code projects the states on free atoms' orbitals, made orthogonal by Löwdin's method, and our own script averages over energy, so counts and shares are approximate.", "A shell's centre is the mean energy of the middle 80% of its filled states, over all its element's atoms, and its marks are the means around their 10% and 90% points. Its count includes its share of the bonds, so a formally empty shell has one too.", "What a shell has below the lowest energy that is counted, as in the 2s bands of N, O and F, is left out, so its count can be short.", "Energies are from the valence-band top, and states are counted down to −12 eV, or −17 for Bi 6s. A shell may have gaps between its marks, so its centre is a mean and needn't be a level. Weight in a distant band can pull a mark far out, and the centre too.", "The shares of the highest filled and the lowest empty state are means over any states that are degenerate with them. Those within 0.3 eV can differ, since a flatter band nearby can outweigh that state.", "The rest of the states lies in shells that aren't named, such as most elements' outer s, or in no orbital, as between the atoms. Most metals' empty p shells aren't projected on, so their neighbours' counts and shares take in part of that weight.", "The d shell of Y is wide enough to take in part of the neighbours' states, so its weight in the filled states can be too high.", "These states are calculated without spin–orbit coupling, which would split Bi 6p.", "The remaining notes are on the crystal's structure and ground state.", "With spin–orbit coupling a gap in r²SCAN is usually too narrow, so it needn't be nearer the real one than the gap without."], "structure": {"cell": {"a": 6.233, "b": 8.395, "c": 5.755}, "sites": [["Y", "4a", 0, 0, 0], ["Bi", "4c", 0.0302, 0.25, 0.4875], ["O", "4c", 0.4486, 0.25, 0.6484], ["O", "8d", 0.1798, 0.567, 0.6638]], "relaxed_in": "r²SCAN", "starting_structure": "a calculated one from the Alexandria database"}, "values": {"filled_shells": {"Y 4d": {"electrons_per_atom": 1.2, "centre_eV": -3.19, "lower_mark_eV": -6.1, "upper_mark_eV": -1.5}, "Bi 6s": {"electrons_per_atom": 1.7, "centre_eV": -8.2, "lower_mark_eV": -9.7, "upper_mark_eV": -0.6}, "Bi 6p": {"electrons_per_atom": 1.4, "centre_eV": -3.66, "lower_mark_eV": -4.5, "upper_mark_eV": -1.7}, "O 2p": {"electrons_per_atom": 5.0, "centre_eV": -2.46, "lower_mark_eV": -4.2, "upper_mark_eV": -1.1}}, "shares_within_0.3_eV_of_the_valence_band_top_percent": {"O 2p": 72, "Bi 6s": 19, "Bi 6p": 4, "Y 4d": 2, "the rest": 3}, "shares_within_0.3_eV_of_the_conduction_band_bottom_percent": {"Bi 6p": 53, "Y 4d": 15, "O 2p": 15, "Bi 6s": 1, "the rest": 16}, "shares_of_the_highest_filled_state_percent": {"O 2p": 76, "Bi 6s": 18, "Bi 6p": 3, "the rest": 3}, "shares_of_the_lowest_empty_state_percent": {"Bi 6p": 52, "O 2p": 13, "Y 4d": 13, "the rest": 21}}, "ground_state": {"method": "r²SCAN", "program": "our DFT code", "energy_above_hull_meV_per_atom": 53, "magnetic_order": "none"}, "notes_on_the_results": {"notes": ["The remaining notes are on the crystal's structure and ground state.", "Without spin–orbit coupling, a wide gap in r²SCAN of an oxide of Bi is typically within about 10% of the measured edge of absorption."]}, "run_times": {"this_property": ["Our DFT code, r²SCAN single point with density of states (20 atoms, 60 k-points, 630-point k-mesh for the density of states): 23 s on 16 vCPUs (AMD EPYC)."]}}